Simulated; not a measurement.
{"formula": "Cs2La4Cu4S9", "space_group": "C2/m", "property": "electric field gradients and quadrupole couplings", "method": {"name": "r²SCAN+rVV10", "program": "dft", "known_error": "In our tests on 74 crystals, 83 quadrupole couplings of various elements lay typically 10% from the measured ones, and within 25% four times in five, though small ones can be far off."}, "notes": ["The gradients are for atoms at rest. Vzz is the tensor's principal value of largest size. A coupling is the size of eQVzz/h, for the isotope's tabulated quadrupole moment Q (Stone, IAEA, INDC(NDS)-0833, 2021). A site's number counts its element's sites in the structure's order.", "The remaining notes are on the crystal's structure and ground state.", "r²SCAN+rVV10 puts Cu's and Ag's filled d levels too high, so such a compound's gap is typically 0.6 to 1.1 eV too narrow, and can close."], "caution": "Some of these results are doubtful; see the notes after them.", "values": {"sites": {"Cs": {"Vzz_1e21_V_per_m2": 6.35, "asymmetry": 0.96, "isotope": "133Cs", "quadrupole_coupling_size_MHz": 0.526, "highest_NQR_line_MHz": 0.102}, "La1": {"Vzz_1e21_V_per_m2": 1.8, "asymmetry": 0.94, "isotope": "139La", "quadrupole_coupling_size_MHz": 8.99, "highest_NQR_line_MHz": 1.74}, "La2": {"Vzz_1e21_V_per_m2": 1.48, "asymmetry": 0.71, "isotope": "139La", "quadrupole_coupling_size_MHz": 7.39, "highest_NQR_line_MHz": 1.5}, "Cu1": {"Vzz_1e21_V_per_m2": 9.7, "asymmetry": 0.31, "Vzz_axis": "at 81° to its shortest bond (to S)", "isotope": "63Cu", "quadrupole_coupling_size_MHz": 51.6, "highest_NQR_line_MHz": 26.2}, "Cu2": {"Vzz_1e21_V_per_m2": 1.22, "asymmetry": 0.27, "Vzz_axis": "at 61° to its shortest bond (to S)", "isotope": "63Cu", "quadrupole_coupling_size_MHz": 6.49, "highest_NQR_line_MHz": 3.29}, "S1": {"Vzz_1e21_V_per_m2": -0.58, "asymmetry": 0.61, "isotope": "33S", "quadrupole_coupling_size_MHz": 0.969, "highest_NQR_line_MHz": 0.514}, "S2": {"Vzz_1e21_V_per_m2": 5.47, "asymmetry": 0.87, "isotope": "33S", "quadrupole_coupling_size_MHz": 9.17, "highest_NQR_line_MHz": 5.13}, "S3": {"Vzz_1e21_V_per_m2": 3.77, "asymmetry": 0.57, "isotope": "33S", "quadrupole_coupling_size_MHz": 6.33, "highest_NQR_line_MHz": 3.33}, "S4": {"Vzz_1e21_V_per_m2": 6.87, "asymmetry": 0.49, "isotope": "33S", "quadrupole_coupling_size_MHz": 11.5, "highest_NQR_line_MHz": 5.98}, "S5": {"Vzz_1e21_V_per_m2": 7.38, "asymmetry": 0.79, "isotope": "33S", "quadrupole_coupling_size_MHz": 12.4, "highest_NQR_line_MHz": 6.81}}}, "structure": {"cell": {"a": 14.321, "b": 4.096, "c": 16.899, "beta": 107.01}, "sites": [["Cs", "4i", 0.0297, 0, 0.7617], ["La", "4i", 0.2279, 0, 0.6018], ["La", "4i", 0.3475, 0, 0.9478], ["Cu", "4i", 0.2277, 0, 0.2082], ["Cu", "4i", 0.4287, 0, 0.5359], ["S", "2a", 0, 0, 0], ["S", "4i", 0.1385, 0, 0.4282], ["S", "4i", 0.2961, 0, 0.1], ["S", "4i", 0.3345, 0, 0.7758], ["S", "4i", 0.4048, 0, 0.3887]], "relaxed_in": "r²SCAN+rVV10", "starting_structure": "a calculated one from the Open Quantum Materials Database"}, "ground_state": {"method": "r²SCAN+rVV10", "program": "dft", "energy_above_hull_meV_per_atom": 32, "magnetic_order": "none"}, "notes_on_the_results": {"notes": ["By Löwdin's projections, Cu1's d orbitals hold 9.77 electrons, and dxy + dx²−y² − (dxz + dyz)/2 − dz² is −0.02, with z along the axis of Vzz; Cu2's d orbitals hold 9.78 electrons, and dxy + dx²−y² − (dxz + dyz)/2 − dz² is +0.01, with z along the axis of Vzz. These counts move charge from anions to cations, so they compare only between sites with like neighbours, and to about 0.03 electron. A positive imbalance makes Vzz more positive, but uneven p orbitals, which aren't counted, often outweigh it.", "Where the asymmetry is near 1, Vzz's sign and axis say little."]}, "run_times": {"this_property": ["r²SCAN+rVV10 single point with electric field gradients (19 atoms, 90 k-points): 25 s on 16 vCPUs (Intel Xeon).", "r²SCAN+rVV10 single point (19 atoms, 90 k-points): 32 s on 16 vCPUs (Intel Xeon).", "Together these used 15 vCPU-minutes."]}}